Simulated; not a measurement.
{"formula": "SrCaZnSbAs", "space_group": "Cmc2_1", "property": "effective masses", "method": {"name": "r²SCAN+rVV10 without spin–orbit coupling or phonons, as the bare bands' conductivity masses, averaged over each edge's carriers at 300 K", "program": "The DFT code and BoltzTraP2 26.3.1", "known_error": "In our tests against HSE06 with spin–orbit coupling, r²SCAN's mean masses were 8% off for the electrons of 12 semiconductors and 13% off for the holes of nine, which were mostly too light."}, "notes": ["A carrier's mass is the harmonic mean over directions.", "The distance to the next band is the least at one k-point, among the states within 0.1 eV of the edge.", "Spin–orbit coupling on its heavy atoms can change the masses markedly.", "Coordinates of k are in the reciprocal axes of the conventional cell.", "The remaining notes are on the crystal's structure and ground state.", "Without spin–orbit coupling, a narrow gap in r²SCAN+rVV10 of a compound of Sb, Te, Hg or Tl can be too wide as well as too narrow."], "values": {"electron_mass_mₑ": 0.29, "electron_masses_by_direction_mₑ": {"along a": 0.14, "along c": 0.47, "along b": 1.1}, "electron_density_of_states_mass_mₑ": 0.48, "effective_density_of_conduction_states_at_300_K_per_cm3": 8.4e+18, "conduction_bottom_at": "zone-boundary point k = (0, 1, 0)", "distance_to_the_next_conduction_band_eV": 0.57, "hole_mass_mₑ": 0.41, "hole_masses_by_direction_mₑ": {"along a": 0.18, "along b": 1.0, "along c": 1.2}, "hole_density_of_states_mass_mₑ": 0.56, "effective_density_of_valence_states_at_300_K_per_cm3": 1.1e+19, "valence_top_at": "Γ", "distance_to_the_next_valence_band_eV": 0.14}, "structure": {"cell": {"a": 4.392, "b": 16.537, "c": 7.512}, "sites": [["Sr", "4a", 0, 0.2175, 0], ["Ca", "4a", 0, 0.0285, 0.3551], ["Zn", "4a", 0, 0.4101, 0.1962], ["Sb", "4a", 0, 0.4305, 0.5681], ["As", "4a", 0, 0.1596, 0.609]], "relaxed_in": "r²SCAN+rVV10", "starting_structure": "a calculated one from the Open Quantum Materials Database"}, "ground_state": {"method": "r²SCAN+rVV10", "program": "dft", "energy_above_hull_meV_per_atom": 21, "magnetic_order": "none"}, "run_times": {"this_property": ["r²SCAN+rVV10 single point with band energies, 6 runs (10 atoms, 80 k-points): from 11 s (bands at 51 k-points) to 23 s (bands at 320 k-points) on 16 vCPUs (AMD EPYC), summing to 1.7 min.", "BoltzTraP2, band interpolation and Boltzmann transport (10 atoms, 5 bands, 651 irreducible k-points): 23 s on 4 vCPUs (AMD EPYC).", "Together these used 29 vCPU-minutes."]}}